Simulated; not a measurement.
{"formula": "CaCrF5", "space_group": "C2/c", "property": "electronic permittivity and Born charges", "method": {"name": "HSE06 perturbation theory, with the ions held, on the structure from r²SCAN+U (U = 1 eV on Cr), in its magnetic order", "program": "dft", "known_error": "In our tests of HSE06 on 15 magnetic insulators, beside four in which it gave no value or didn't finish, the electronic permittivity was typically 6% from the measured one, and no crystal's mean error was much over 10%, except in two compounds of Eu, whose values were 20 and 51% too high."}, "notes": ["The indices and the reflectance, at normal incidence, hold well below the gap and above the vibrations, and the polarisability is by Clausius and Mossotti's relation. A single permittivity is a mean over directions, and the single index and the reflectance follow from the mean electronic permittivity. The principal indices are listed lowest first, and the birefringence is their spread.", "Tensors have x along a and y in the plane of a and b, and a Born tensor is that of the atom at its site's listed position, with a row for each direction of the field. An element's sites are numbered in the structure's order.", "The structure's stability wasn't tested in HSE06.", "The remaining notes are on the crystal's structure and ground state.", "In our tests on five chlorides and bromides, the gap in r²SCAN with a U was up to 1.5 eV too narrow. We have tested no fluoride, whose gap may be several eV too narrow.", "r²SCAN+U can choose the wrong magnetic order, or give one to a crystal that really has none."], "structure": {"cell": {"a": 8.966, "b": 6.459, "c": 7.535, "beta": 114.91}, "sites": [["Ca", "4e", 0, 0.4554, 0.25], ["Cr", "4a", 0, 0, 0], ["F", "4e", 0, 0.0755, 0.25], ["F", "8f", 0.0124, 0.2933, 0.9712], ["F", "8f", 0.2299, 0.0219, 0.6186]], "relaxed_in": "r²SCAN+U (U = 1 eV on Cr)", "starting_structure": "a measured one from the Crystallography Open Database"}, "values": {"electronic_permittivity": 2.15, "refractive_index": 1.47, "principal_refractive_indices": [1.453, 1.465, 1.482], "birefringence": 0.029, "reflectance_below_the_gap": 0.036, "electronic_polarisability_Å3_per_formula_unit": 6.55, "electronic_permittivity_tensor": [[2.18, 0, 0.03], [0, 2.15, 0], [0.03, 0, 2.13]], "born_charges_e": [{"site": "Ca", "mean": 2.49, "tensor": [[2.61, 0, 0.11], [0, 2.48, 0], [0.13, 0, 2.38]]}, {"site": "Cr", "mean": 3.2, "tensor": [[3.25, -0.19, 0.05], [-0.09, 3.14, 0.09], [0.04, 0.23, 3.2]]}, {"site": "F1", "mean": -1.14, "tensor": [[-0.77, 0, 0.64], [0, -0.78, 0], [0.65, 0, -1.86]]}, {"site": "F2", "mean": -1.13, "tensor": [[-0.68, -0.11, 0.17], [-0.08, -1.77, 0.13], [0.16, 0.15, -0.95]]}, {"site": "F3", "mean": -1.14, "tensor": [[-1.87, -0.12, -0.57], [-0.09, -0.64, -0.03], [-0.57, -0.03, -0.92]]}]}, "ground_state": {"method": "r²SCAN+U", "program": "dft", "energy_above_hull_meV_per_atom": 7, "magnetic_order": "antiferromagnetic"}, "run_times": {"this_property": ["HSE06 single point (14 atoms, 16 k-points, spin-polarised): 22 s on 16 vCPUs (AMD EPYC).", "HSE06 DFPT permittivity and Born charges with their ground state (14 atoms, 16 k-points, spin-polarised): 5.6 min on 16 vCPUs (AMD EPYC).", "Together these used 95 vCPU-minutes."]}}